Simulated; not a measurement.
{"formula": "Au2(Se2O5)(SeO3)2", "space_group": "C2/c", "property": "Bader charges", "method": {"name": "r²SCAN, with Bader's analysis of the density", "program": "our DFT code", "known_error": "In our tests on over 100 crystals, our DFT code's and VASP's mean charges of an element differed by 0.01 e in the median, and by about 0.3 e at most, in perchlorates, where our DFT code's match a calculation with all the electrons."}, "notes": ["Sites are numbered by element in the order of the structure's list, and are given only where an element's atoms differ by 0.05 e or more.", "A Bader charge is not an oxidation state: in a salt it's usually smaller, and in an alloy it also counts how the atoms share the space.", "Our own script averages the atoms' charges, and gives any maximum of the density on a bond between two like atoms of a non-metal or metalloid to those atoms.", "The values leave out spin–orbit coupling.", "The remaining notes are on the crystal's structure and ground state.", "In our tests on compounds of Rh, Ir, Pd, Pt or Au with oxygen or a halogen, the gap in r²SCAN was typically 30 to 50% narrower than HSE06's, which may itself be too wide."], "structure": {"cell": {"a": 20.503, "b": 4.189, "c": 13.412, "beta": 115.25}, "sites": [["Au", "4a", 0, 0, 0], ["Au", "4c", 0.25, 0.25, 0], ["Se", "8f", 0.0757, 0.2509, 0.2486], ["Se", "8f", 0.1675, 0.2377, 0.5877], ["O", "4e", 0, 0.0173, 0.25], ["O", "8f", 0.0342, 0.3575, 0.1096], ["O", "8f", 0.0966, 0.0102, 0.499], ["O", "8f", 0.1285, 0.0451, 0.7537], ["O", "8f", 0.1772, 0.4122, 0.4777], ["O", "8f", 0.2337, 0.0501, 0.1243]], "relaxed_in": "r²SCAN", "starting_structure": "a measured one from the Crystallography Open Database"}, "values": {"mean_charges_e": {"Au": 1.31, "Se": 2.08, "O": -0.99}, "charges_of_unlike_sites_e": {"O1": -1.02, "O2": -0.98, "O3": -0.96, "O4": -1.07, "O5": -0.97, "O6": -0.96}, "mean_basin_volumes_Å3": {"Au": 17.5, "Se": 15.7, "O": 14.8}}, "ground_state": {"method": "r²SCAN", "program": "our DFT code", "energy_above_hull_meV_per_atom": 0, "magnetic_order": "none"}, "run_times": {"this_property": ["Our DFT code, r²SCAN single point with Bader charges (34 atoms, 81 k-points): 22 s on 16 vCPUs (AMD EPYC)."]}}